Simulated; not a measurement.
{"material": "amorphous CaZrO₃ on 4H-SiC", "family": "amorphous insulators on GaN and silicon carbide", "design": {"channel": "4H-SiC", "host": "Zr", "guest": "Ca", "share": 0.5, "nitrogen": 0}, "what": "one cell of amorphous CaZrO₃", "formula": "Ca21Zr21O63", "method": "Quenched from the melt with the learned potential PET-MAD, which also gave the vibrations, and relaxed with its cell in r²SCAN (our DFT code). The gap with vibrations is from one snapshot, so its difference from the gap at rest is noisy. A gap is at Γ. It passes over one filled level for every 20 anions, and up to as many empty ones that are spread over fewer than ten atoms. The optical permittivity is from r²SCAN in VASP.", "check_against_measurements": {"summary": "Barriers for holes were compared with 18 photoemission values from three groups, mostly of simple oxides on GaN. A change of insulator within one group's values was 0.63 eV off, against 1.03 eV for predicting no change, but among the metal oxides alone it was hardly better than predicting no change. Barriers for electrons failed the same check (1.6 eV off, no better than no change), and oxynitrides, the interface's own dipole and the other properties are unchecked.", "properties": {"barrier for holes": {"bar": "missed, with an error in a change of 0.63 eV, where 0.5 was allowed and predicting no change gives 1.03", "least_change_taken_as_resolved": "0.65 eV"}}, "failed": {"barrier for electrons": "an error in a change of 1.63 eV, against a bar of 0.50 and 1.60 for predicting no change"}}, "known_limit": "Against 12 measured cases on GaN and SiC, ten of this method's conduction edges were within about 0.8 eV, as often high as low. MgO's was about 3 eV too low, and that of an oxide of Al and Ti 1.5 eV too high. So a change in the barrier for electrons between insulators was no better than predicting none.", "caveats": ["By our own rule, a cell is partly crystallised if its cations' strongest Bragg peak is over half a perfect crystal's. Glassy ones have 0.15 to 0.4 of it, and some lie between.", "The hybrid's gaps of these glasses can miss those of real films by about 2 eV either way. Silica's is 9.9 eV against a measured 8.9 (Afanas'ev and Stesmans, 2000), and MgO's barriers on GaN are 2.3 eV for holes and 0.1 for electrons, against a measured 1.2 and 2.8 (Supardan and colleagues, 2019)."], "quench_ps": 13.8, "partly_crystallised": false, "density_g_cm3": 4.088, "optical_permittivity_zz": 3.633, "gap_ev": {"r2scan": 4.324, "hse06": 5.333, "dielectric_dependent_pbe0": 6.303, "dielectric_dependent_pbe0_with_vibrations": 5.933}, "cations": {"Ca": {"anions_around": 5.762, "median_bond_angstrom": 2.356}, "Zr": {"anions_around": 5.952, "median_bond_angstrom": 2.117}}, "largest_force_left_ev_angstrom": 0.025, "structure_from_learned_potential": {"lattice_angstrom": [[11.657, 0.0, 0.0], [0.0, 11.657, 0.0], [0.0, 0.0, 11.657]], "sites_fractional": [["O", 0.4496, 0.4349, 0.0077], ["O", 0.0024, 0.668, 0.6635], ["O", 0.4404, 0.2162, 0.7259], ["O", 0.735, 0.6541, 0.6478], ["O", 0.6373, 0.4363, 0.6069], ["O", 0.3227, 0.0102, 0.5094], ["Zr", 0.0144, 0.2104, 0.1484], ["Zr", 0.5744, 0.7463, 0.4287], ["Zr", 0.7246, 0.9807, 0.2685], ["O", 0.6268, 0.919, 0.4423], ["Ca", 0.668, 0.5468, 0.2458], ["O", 0.547, 0.9543, 0.2293], ["O", 0.3692, 0.8771, 0.6918], ["Zr", 0.1291, 0.0849, 0.5819], ["Zr", 0.0904, 0.6309, 0.4867], ["O", 0.9249, 0.5913, 0.1982], ["Ca", 0.3423, 0.7477, 0.2566], ["Zr", 0.4512, 0.2856, 0.9087], ["O", 0.1691, 0.4611, 0.7273], ["O", 0.0536, 0.058, 0.054], ["Ca", 0.3401, 0.5151, 0.5027], ["Ca", 0.689, 0.8717, 0.7905], ["Ca", 0.0165, 0.434, 0.3005], ["O", 0.2805, 0.9772, 0.9688], ["O", 0.0369, 0.0105, 0.7354], ["O", 0.1065, 0.0879, 0.4093], ["Ca", 0.7204, 0.2699, 0.2537], ["O", 0.7173, 0.1191, 0.3897], ["O", 0.287, 0.6728, 0.843], ["O", 0.3839, 0.1217, 0.2822], ["Ca", 0.3959, 0.8397, 0.8842], ["O", 0.5286, 0.6816, 0.2808], ["O", 0.1668, 0.4957, 0.415], ["O", 0.577, 0.9906, 0.685], ["Zr", 0.8922, 0.0981, 0.7425], ["O", 0.2211, 0.6646, 0.609], ["Ca", 0.8952, 0.8801, 0.9919], ["O", 0.0058, 0.5673, 0.8795], ["O", 0.9797, 0.7503, 0.4243], ["Ca", 0.1561, 0.1002, 0.8719], ["O", 0.142, 0.2838, 0.2188], ["O", 0.2114, 0.7342, 0.3999], ["O", 0.9493, 0.5116, 0.469], ["Zr", 0.6744, 0.0588, 0.5552], ["Ca", 0.5865, 0.7825, 0.0956], ["Ca", 0.8575, 0.4778, 0.0447], ["Ca", 0.1099, 0.3892, 0.9177], ["O", 0.7644, 0.4981, 0.8673], ["O", 0.7674, 0.8325, 0.1725], ["O", 0.7591, 0.095, 0.1499], ["Zr", 0.4577, 0.0137, 0.3804], ["O", 0.1967, 0.2584, 0.5546], ["Ca", 0.54, 0.5784, 0.6982], ["Zr", 0.8889, 0.7527, 0.2741], ["O", 0.5725, 0.9062, 0.9471], ["O", 0.7277, 0.4258, 0.3823], ["O", 0.0852, 0.8084, 0.9563], ["O", 0.8327, 0.7585, 0.8549], ["O", 0.8124, 0.983, 0.6287], ["O", 0.7392, 0.6695, 0.3945], ["O", 0.5164, 0.619, 0.886], ["O", 0.0941, 0.2558, 0.7699], ["Zr", 0.3542, 0.5875, 0.978], ["Ca", 0.1045, 0.9018, 0.3496], ["O", 0.6905, 0.3985, 0.1054], ["O", 0.8461, 0.2456, 0.822], ["O", 0.8585, 0.4515, 0.6637], ["O", 0.5003, 0.1643, 0.0044], ["Zr", 0.7415, 0.3511, 0.7453], ["O", 0.252, 0.9113, 0.2079], ["Ca", 0.0609, 0.651, 0.0585], ["Zr", 0.5162, 0.3114, 0.5786], ["O", 0.3851, 0.7268, 0.067], ["Zr", 0.2622, 0.2961, 0.7116], ["O", 0.4151, 0.8425, 0.4112], ["O", 0.6917, 0.2152, 0.6364], ["O", 0.2567, 0.1048, 0.7111], ["Zr", 0.4137, 0.0457, 0.6573], ["Zr", 0.1544, 0.9163, 0.0685], ["O", 0.684, 0.6206, 0.0686], ["O", 0.0219, 0.8147, 0.1781], ["Ca", 0.407, 0.0338, 0.1113], ["O", 0.9795, 0.334, 0.0444], ["Zr", 0.1427, 0.6215, 0.7688], ["O", 0.5066, 0.1271, 0.5165], ["O", 0.88, 0.9366, 0.3419], ["O", 0.2027, 0.5298, 0.0264], ["O", 0.4304, 0.3515, 0.4434], ["O", 0.1342, 0.8998, 0.5538], ["Ca", 0.6699, 0.0777, 0.9794], ["Ca", 0.0217, 0.356, 0.6143], ["Zr", 0.6169, 0.4992, 0.9728], ["Ca", 0.2599, 0.2417, 0.3664], ["O", 0.966, 0.1677, 0.5857], ["Ca", 0.9162, 0.1218, 0.4088], ["Zr", 0.7792, 0.5249, 0.5077], ["O", 0.5957, 0.3601, 0.8434], ["O", 0.4755, 0.6622, 0.5377], ["O", 0.9135, 0.2614, 0.2769], ["Zr", 0.8584, 0.6171, 0.7718], ["Ca", 0.953, 0.8492, 0.6049], ["O", 0.3986, 0.4199, 0.6643], ["Zr", 0.2923, 0.8214, 0.5433], ["O", 0.2804, 0.2828, 0.892], ["O", 0.8129, 0.0066, 0.8695]]}, "structure_after_r2scan": {"lattice_angstrom": [[11.802, -0.204, 0.34], [-0.204, 11.55, -0.341], [0.34, -0.341, 11.242]], "sites_fractional": [["O", 0.4439, 0.4296, 0.0315], ["O", 0.0177, 0.6665, 0.6699], ["O", 0.4419, 0.2338, 0.7297], ["O", 0.7858, 0.6804, 0.636], ["O", 0.6375, 0.4699, 0.6245], ["O", 0.319, 0.0218, 0.5098], ["Zr", 0.0017, 0.1898, 0.1163], ["Zr", 0.5647, 0.7493, 0.4282], ["Zr", 0.7323, 0.9821, 0.2652], ["O", 0.6284, 0.9262, 0.4384], ["Ca", 0.601, 0.491, 0.2676], ["O", 0.5587, 0.9483, 0.2224], ["O", 0.3518, 0.9007, 0.6967], ["Zr", 0.136, 0.0832, 0.5856], ["Zr", 0.0849, 0.636, 0.4867], ["O", 0.9221, 0.5899, 0.201], ["Ca", 0.3376, 0.7487, 0.2536], ["Zr", 0.4414, 0.2803, 0.9119], ["O", 0.1546, 0.4422, 0.7281], ["O", 0.0493, 0.0156, 0.0457], ["Ca", 0.3519, 0.5294, 0.459], ["Ca", 0.6839, 0.9021, 0.8023], ["Ca", 0.0326, 0.4337, 0.2675], ["O", 0.2858, 0.97, 0.9634], ["O", 0.0442, 0.0125, 0.7393], ["O", 0.103, 0.0767, 0.4098], ["Ca", 0.7679, 0.2735, 0.2641], ["O", 0.73, 0.1263, 0.3863], ["O", 0.3184, 0.6033, 0.8225], ["O", 0.3881, 0.1086, 0.2671], ["Ca", 0.3821, 0.818, 0.8709], ["O", 0.4838, 0.6426, 0.3128], ["O", 0.1605, 0.4879, 0.425], ["O", 0.5702, 0.0108, 0.6888], ["Zr", 0.9156, 0.1233, 0.7815], ["O", 0.2278, 0.6713, 0.6123], ["Ca", 0.8797, 0.9142, 0.0134], ["O", 0.0005, 0.563, 0.8835], ["O", 0.9693, 0.7453, 0.4241], ["Ca", 0.1707, 0.0948, 0.8875], ["O", 0.1548, 0.229, 0.1493], ["O", 0.2063, 0.7283, 0.3948], ["O", 0.9431, 0.5123, 0.4477], ["Zr", 0.6788, 0.0686, 0.559], ["Ca", 0.5887, 0.7668, 0.0771], ["Ca", 0.8411, 0.4811, 0.0531], ["Ca", 0.0978, 0.3811, 0.9327], ["O", 0.7571, 0.5141, 0.8717], ["O", 0.7642, 0.8269, 0.1648], ["O", 0.8025, 0.0946, 0.1431], ["Zr", 0.4607, 0.0192, 0.3734], ["O", 0.2074, 0.2613, 0.5416], ["Ca", 0.4962, 0.5751, 0.7144], ["Zr", 0.8704, 0.7434, 0.2754], ["O", 0.5467, 0.8853, 0.9413], ["O", 0.7, 0.4061, 0.4094], ["O", 0.1566, 0.7515, 0.9224], ["O", 0.842, 0.7815, 0.8566], ["O", 0.8178, 0.0127, 0.6282], ["O", 0.7228, 0.6648, 0.388], ["O", 0.5263, 0.6129, 0.9101], ["O", 0.0161, 0.1973, 0.9143], ["Zr", 0.3465, 0.5671, 0.9906], ["Ca", 0.0911, 0.8903, 0.3437], ["O", 0.6893, 0.3623, 0.1042], ["O", 0.8162, 0.2642, 0.8336], ["O", 0.863, 0.4605, 0.6574], ["O", 0.5037, 0.1577, 0.9886], ["Zr", 0.7357, 0.3654, 0.7371], ["O", 0.24, 0.9004, 0.2037], ["Ca", 0.055, 0.6411, 0.0599], ["Zr", 0.5556, 0.3387, 0.5187], ["O", 0.3757, 0.7222, 0.0623], ["Zr", 0.2832, 0.3201, 0.69], ["O", 0.4139, 0.8475, 0.4099], ["O", 0.6906, 0.2436, 0.6086], ["O", 0.2516, 0.1343, 0.7123], ["Zr", 0.4128, 0.0671, 0.6583], ["Zr", 0.1604, 0.89, 0.0576], ["O", 0.6701, 0.5954, 0.1102], ["O", 0.0129, 0.8073, 0.1595], ["Ca", 0.4341, 0.0093, 0.0836], ["O", 0.9656, 0.3578, 0.0895], ["Zr", 0.151, 0.6225, 0.7777], ["O", 0.5108, 0.1431, 0.5061], ["O", 0.874, 0.9315, 0.3413], ["O", 0.1945, 0.521, 0.0594], ["O", 0.4741, 0.387, 0.3859], ["O", 0.128, 0.8962, 0.5522], ["Ca", 0.7002, 0.1847, 0.9851], ["Ca", 0.0372, 0.3763, 0.5719], ["Zr", 0.61, 0.4926, 0.9837], ["Ca", 0.2323, 0.2024, 0.3262], ["O", 0.99, 0.1892, 0.6159], ["Ca", 0.9216, 0.1179, 0.4314], ["Zr", 0.7834, 0.5424, 0.5114], ["O", 0.5948, 0.3499, 0.8577], ["O", 0.4856, 0.688, 0.5646], ["O", 0.9525, 0.2492, 0.2943], ["Zr", 0.8677, 0.6261, 0.7805], ["Ca", 0.9385, 0.8509, 0.6261], ["O", 0.4082, 0.4214, 0.6143], ["Zr", 0.2842, 0.8319, 0.5464], ["O", 0.274, 0.3093, 0.8798], ["O", 0.8038, 0.0333, 0.8855]]}, "run_times": ["r²SCAN and HSE06 on the channel's crystal in our DFT code (8 atoms): 8 s on 16 vCPUs (Intel Xeon).", "melt, quench and vibrations of the glass with PET-MAD, 6 runs (105 atoms): 1,659 to 1,747 s each on 4 vCPUs (AMD EPYC).", "r²SCAN relaxation of the glass in our DFT code, 6 runs (105 atoms): 138 to 1,186 s each on 16 vCPUs (AMD EPYC, Intel Xeon).", "levels of the glass in our DFT code, once with HSE06 and twice with dielectric-dependent PBE0, 6 runs (105 atoms): 215 to 471 s each on 16 vCPUs (AMD EPYC, Intel Xeon).", "melt and quench of the insulator on the channel with PET-MAD, 10 runs (275 atoms): 671 to 1,191 s each on 16 vCPUs (AMD EPYC, Intel Xeon).", "r²SCAN relaxation of the stack in our DFT code, 10 runs (371 atoms): 197 to 833 s each on 16 vCPUs (AMD EPYC, Intel Xeon)."]}